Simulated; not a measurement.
{"formula": "Ba2Pd6SiP", "space_group": "R-3m", "property": "electric field gradients and quadrupole couplings", "method": {"name": "r²SCAN", "program": "dft", "known_error": "In our tests on 74 crystals, 83 quadrupole couplings of various elements lay typically 10% from the measured ones, and within 25% four times in five, though small ones can be far off."}, "notes": ["The gradients are for atoms at rest. Vzz is the tensor's principal value of largest size. A coupling is the size of eQVzz/h, for the isotope's tabulated quadrupole moment Q (Stone, IAEA, INDC(NDS)-0833, 2021)."], "caution": "Some of these results are doubtful; see the notes after them.", "values": {"sites": {"Ba": {"Vzz_1e21_V_per_m2": -4.71, "asymmetry": 0.0, "Vzz_axis": "along c (towards a neighbouring P)", "isotope": "137Ba", "quadrupole_coupling_size_MHz": 26.9, "highest_NQR_line_MHz": 13.4}, "Pd": {"Vzz_1e21_V_per_m2": null}, "Si": {"Vzz_1e21_V_per_m2": -5.47, "asymmetry": 0.0}, "P": {"Vzz_1e21_V_per_m2": 0.99, "asymmetry": 0.0}}}, "structure": {"cell": {"a": 6.565, "c": 16.536}, "sites": [["Ba", "6c", 0, 0, 0.2857], ["Pd", "18h", 0.1398, 0.8602, 0.1117], ["Si", "3a", 0, 0, 0], ["P", "3b", 0, 0, 0.5]], "relaxed_in": "r²SCAN", "starting_structure": "a calculated one from the Alexandria database"}, "ground_state": {"method": "r²SCAN", "program": "dft", "energy_above_hull_meV_per_atom": 0, "magnetic_order": "none"}, "notes_on_the_results": {"notes": ["In 10²¹ V/m², Vzz comes out as −10.3 (asymmetry 0.71) at Pd. That isn't given as a value, since it's what is left of large parts that cancel, on which our codes have disagreed.", "At Si and P, a coarser mesh of k-points may change the gradient by up to a quarter, or by 0.04 × 10²¹ V/m² where it is small."]}, "run_times": {"this_property": ["r²SCAN single point with electric field gradients, 2 runs (10 atoms): 13 s (1,024 k-points) and 24 s (2,000 k-points) on 16 vCPUs (AMD EPYC)."]}}